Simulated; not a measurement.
{"material": "Rh(001) on SrHfO₃(001) (orthorhombic perovskite structure)", "family": "metal films on oxides and halides", "design": {"metal": "Rh(001)", "substrate": "SrHfO3(001)"}, "interface": "Rh(001) on SrHfO₃(001) (orthorhombic perovskite structure)", "metal_structure": "fcc", "model": "A clean film on a clean face, at 0 K. It is strained to a common cell with at least six of its atoms to a layer, and never to a smaller one or a multiple of that, even where the two lattices match, so it usually meets the face at many different sites. The work of adhesion is the work to part them, or twice the metal's surface energy if that is less. The contact angle follows from it by the Young–Dupré equation.", "method": "r²SCAN+rVV10 with PAW at 450 eV, in the DFT code. The learned potential PET-MAD searched for the face's reconstruction and the film's placing, and DFT relaxed the lowest that it found, with the ceramic's lower half held and the film's outer layers rigid. There is no dipole correction. Each material's crystal and surface energy, and an insulator's band edges, were calculated once beforehand, and aren't among this design's timed runs.", "check_against_measurements": {"summary": "The work of adhesion was compared with published wetting, mostly read at second hand (Harding 1970, Ogino 1973, Li 1992, Gladkikh 2015, and others). Nearly all is of liquid drops, whose works were divided by 0.78, the median ratio of the liquids' measured tensions to the calculated surface energies. On 46 pairs, changes were 0.73 J/m² off, against 0.84 for predicting none, but changes of substrate alone were no better than predicting none, and Fe, Co and Ni on silica came out about 1 J/m² too low. So the least change is supported only for a change of metal. A single contact angle, fitted to all pairs, does better, at 0.60. Pairs that reacted in the laboratory were left out, though some are allowed here, such as Ti on MgO. The angle was not scored, and the height and the barrier are unchecked. Three pairs that were found later, on Y₂O₃ and BaTiO₃, were missed by 0.4 to 0.6 J/m², and leave those figures nearly as they are. Only 16 of the listed crystals were compared, so the rest are unchecked, as are films of Sb, Bi and compounds.", "properties": {"work of adhesion": {"bar": "missed, with an error in a change of 0.73 J/m² where at most 0.45 was allowed, and 73% of signs right where 80% were needed", "least_change_taken_as_resolved": "0.8 J/m²"}}, "failed": {"a work of adhesion's change between two substrates": "an error in a change of 0.68 J/m², against a bar of 0.45 and 0.60 for predicting no change"}}, "work_of_adhesion_J_per_m2": 1.75, "work_to_part_J_per_m2": 1.75, "work_to_part_before_sides_relax_J_per_m2": 2.4, "work_to_part_by_PET_MAD_J_per_m2": 1.13, "given_back_as_sides_relax_J_per_m2": {"film": 0.1, "ceramic": 0.55}, "contact_angle_degrees": 116, "metal_surface_energy_J_per_m2": 3.08, "ceramic_surface_energy_mean_of_both_faces_J_per_m2": 1.63, "first_layer_above_highest_ceramic_atom_angstrom": 1.55, "first_layer_to_nearest_ceramic_atom": {"Rh–O": {"least_angstrom": 2.03, "mean_angstrom": 2.5, "film_atoms": 13, "film_atoms_near_the_least": 8, "near_means_within_angstrom": 0.35}, "Rh–Sr": {"least_angstrom": 2.95, "mean_angstrom": 3.44, "film_atoms": 13, "film_atoms_near_the_least": 6, "near_means_within_angstrom": 0.35}, "Rh–Hf": {"least_angstrom": 2.83, "mean_angstrom": 3.36, "film_atoms": 13, "film_atoms_near_the_least": 6, "near_means_within_angstrom": 0.35}}, "in_the_top_angstrom_of_a_cell_of_the_bare_face": "4 O, 2 Sr and 2 Hf", "area_angstrom2": 94.1, "film_principal_strains": [0.0605, -0.0487], "angle_as_laid_between_film_shortest_in_plane_bond_and_face_shortest_repeat_degrees": 29.4, "k_mesh": [5, 2, 1], "electron_barrier_with_HSE06_edges_eV": 2.34, "ceramic_HSE06_gap_on_its_mesh_eV": 5.88, "barrier_range_over_the_middle_atoms_eV": 0.39, "barrier_definition": "The bulk's HSE06 conduction edge, lined up on the electrostatic potential at the slab's middle atoms, less the slab's r²SCAN+rVV10 Fermi level. The range is the span of those atoms' line-ups. That span is between single sites of a thin, relaxed slab, and isn't the mean's error. In 173 test designs the innermost atoms alone moved the mean by at most about 0.25 eV.", "bulk_HSE06_and_r2SCAN_edges_seconds_on_16_CPUs": 79, "crystals": ["SrHfO₃ is indexed in Pnma, with a = 5.781 Å, b = 8.139 Å, c = 5.754 Å, as DFT relaxed it. It started from the Materials Project's entry mp-3378, which PET-MAD relaxed first."], "structure_relaxed_by_PET_MAD": {"cell_angstrom": [[5.781, 0.0, 0.0], [0.0, 16.279, 0.0], [0.0, 0.0, 28.951]], "elements": ["O", "O", "O", "O", "O", "O", "Sr", "Sr", "Hf", "Hf", "Hf", "Hf", "Sr", "Sr", "O", "O", "O", "O", "O", "O", "O", "O", "O", "O", "O", "O", "Sr", "Sr", "Hf", "Hf", "Hf", "Hf", "Sr", "Sr", "O", "O", "O", "O", "O", "O", "O", "O", "O", "O", "O", "O", "Sr", "Sr", "Hf", "Hf", "Hf", "Hf", "Sr", "Sr", "O", "O", "O", "O", "O", "O", "O", "O", "O", "O", "O", "O", "Sr", "Sr", "Hf", "Hf", "Hf", "Hf", "Sr", "Sr", "O", "O", "O", "O", "O", "O", "Rh", "Rh", "Rh", "Rh", "Rh", "Rh", "Rh", "Rh", "Rh", "Rh", "Rh", "Rh", "Rh", "Rh", "Rh", "Rh", "Rh", "Rh", "Rh", "Rh", "Rh", "Rh", "Rh", "Rh", "Rh", "Rh", "Rh", "Rh", "Rh", "Rh", "Rh", "Rh", "Rh", "Rh", "Rh", "Rh", "Rh", "Rh", "Rh", "Rh", "Rh", "Rh", "Rh", "Rh", "Rh", "Rh", "Rh", "Rh", "Rh", "Rh", "Rh", "Rh"], "positions_angstrom": [[3.882, 8.093, 5.5], [3.882, 16.233, 5.5], [3.882, 4.115, 5.5], [3.882, 12.255, 5.5], [0.201, 2.034, 6.038], [0.201, 10.174, 6.038], [2.731, 6.104, 6.349], [2.731, 14.244, 6.349], [5.54, 0.048, 6.476], [5.54, 8.187, 6.476], [5.539, 4.021, 6.476], [5.539, 12.161, 6.476], [2.749, 2.035, 6.189], [2.749, 10.174, 6.189], [0.145, 6.104, 6.472], [0.145, 14.243, 6.472], [1.655, 3.899, 7.608], [1.655, 12.039, 7.608], [1.655, 0.17, 7.608], [1.655, 8.309, 7.608], [4.643, 0.25, 8.194], [4.643, 8.389, 8.194], [4.643, 3.819, 8.194], [4.643, 11.958, 8.194], [3.046, 6.104, 8.876], [3.046, 14.244, 8.876], [0.161, 2.034, 9.342], [0.161, 10.174, 9.342], [2.835, 16.262, 9.261], [2.835, 8.123, 9.261], [2.835, 4.086, 9.261], [2.835, 12.225, 9.261], [5.63, 6.104, 9.324], [5.63, 14.243, 9.324], [2.79, 2.035, 9.632], [2.79, 10.174, 9.632], [1.257, 4.371, 10.546], [1.257, 12.51, 10.546], [1.257, 7.838, 10.546], [1.257, 15.977, 10.546], [4.128, 7.867, 10.96], [4.125, 16.026, 10.975], [4.132, 4.324, 10.961], [4.133, 12.471, 10.956], [5.719, 2.034, 11.862], [5.702, 10.168, 11.93], [2.749, 6.083, 12.166], [2.75, 14.231, 12.176], [5.752, 16.267, 12.199], [5.753, 8.102, 12.171], [5.754, 4.074, 12.191], [5.755, 12.244, 12.199], [3.006, 2.03, 12.182], [2.992, 10.198, 12.194], [0.132, 6.084, 12.515], [0.127, 14.267, 12.532], [1.7, 3.811, 13.409], [1.724, 12.034, 13.336], [1.657, 0.277, 13.465], [1.696, 8.322, 13.382], [4.53, 0.202, 13.893], [4.605, 8.2, 13.89], [4.528, 3.875, 13.865], [4.591, 12.131, 13.884], [2.989, 6.105, 14.727], [2.927, 14.25, 14.738], [5.833, 2.061, 15.028], [5.807, 10.129, 14.968], [2.824, -0.024, 15.12], [2.851, 8.153, 15.02], [2.809, 4.104, 15.108], [2.817, 12.181, 15.06], [5.646, 6.102, 15.011], [5.68, 14.24, 15.049], [2.89, 2.054, 15.398], [3.056, 10.169, 14.977], [0.989, 4.221, 15.99], [1.004, 12.136, 15.969], [1.125, 8.093, 16.145], [1.085, 16.172, 16.224], [4.487, 9.992, 17.871], [2.346, 8.657, 17.785], [5.768, 7.549, 17.792], [5.376, 13.733, 17.979], [3.233, 12.471, 17.894], [6.714, 11.318, 17.823], [4.15, 16.125, 17.82], [1.856, 14.967, 17.829], [4.843, 20.11, 17.778], [2.949, 18.401, 17.537], [6.301, 17.504, 17.862], [3.623, 22.48, 17.825], [7.194, 21.166, 17.844], [6.264, 9.405, 19.662], [4.058, 8.087, 19.658], [1.839, 6.806, 19.661], [7.193, 13.135, 19.704], [4.97, 11.822, 19.719], [2.713, 10.588, 19.67], [5.865, 15.603, 19.733], [3.597, 14.406, 19.698], [6.756, 19.318, 19.646], [4.511, 18.146, 19.64], [2.313, 16.886, 19.687], [5.384, 21.911, 19.666], [3.19, 20.581, 19.663], [4.514, 9.976, 21.557], [2.291, 8.724, 21.557], [5.848, 7.472, 21.557], [5.404, 13.733, 21.557], [3.18, 12.481, 21.557], [6.738, 11.229, 21.557], [4.07, 16.238, 21.557], [1.846, 14.985, 21.557], [4.959, 19.994, 21.557], [2.736, 18.742, 21.557], [6.293, 17.49, 21.557], [3.625, 22.498, 21.557], [7.183, 21.246, 21.557], [6.293, 9.35, 23.451], [4.07, 8.098, 23.451], [1.846, 6.846, 23.451], [7.182, 13.107, 23.451], [4.959, 11.855, 23.451], [2.736, 10.603, 23.451], [5.848, 15.611, 23.451], [3.625, 14.359, 23.451], [6.738, 19.368, 23.451], [4.514, 18.116, 23.451], [2.291, 16.864, 23.451], [5.404, 21.872, 23.451], [3.18, 20.62, 23.451]]}, "structure_relaxed_by_DFT": {"cell_angstrom": [[5.781, 0.0, 0.0], [0.0, 16.279, 0.0], [0.0, 0.0, 28.951]], "elements": ["O", "O", "O", "O", "O", "O", "Sr", "Sr", "Hf", "Hf", "Hf", "Hf", "Sr", "Sr", "O", "O", "O", "O", "O", "O", "O", "O", "O", "O", "O", "O", "Sr", "Sr", "Hf", "Hf", "Hf", "Hf", "Sr", "Sr", "O", "O", "O", "O", "O", "O", "O", "O", "O", "O", "O", "O", "Sr", "Sr", "Hf", "Hf", "Hf", "Hf", "Sr", "Sr", "O", "O", "O", "O", "O", "O", "O", "O", "O", "O", "O", "O", "Sr", "Sr", "Hf", "Hf", "Hf", "Hf", "Sr", "Sr", "O", "O", "O", "O", "O", "O", "Rh", "Rh", "Rh", "Rh", "Rh", "Rh", "Rh", "Rh", "Rh", "Rh", "Rh", "Rh", "Rh", "Rh", "Rh", "Rh", "Rh", "Rh", "Rh", "Rh", "Rh", "Rh", "Rh", "Rh", "Rh", "Rh", "Rh", "Rh", "Rh", "Rh", "Rh", "Rh", "Rh", "Rh", "Rh", "Rh", "Rh", "Rh", "Rh", "Rh", "Rh", "Rh", "Rh", "Rh", "Rh", "Rh", "Rh", "Rh", "Rh", "Rh", "Rh", "Rh"], "positions_angstrom": [[3.882, 8.093, 5.5], [3.882, 16.233, 5.5], [3.882, 4.115, 5.5], [3.882, 12.255, 5.5], [0.201, 2.034, 6.038], [0.201, 10.174, 6.038], [2.731, 6.104, 6.349], [2.731, 14.244, 6.349], [5.54, 0.048, 6.476], [5.54, 8.187, 6.476], [5.539, 4.021, 6.476], [5.539, 12.161, 6.476], [2.749, 2.035, 6.189], [2.749, 10.174, 6.189], [0.145, 6.104, 6.472], [0.145, 14.243, 6.472], [1.655, 3.899, 7.608], [1.655, 12.039, 7.608], [1.655, 0.17, 7.608], [1.655, 8.309, 7.608], [4.643, 0.25, 8.194], [4.643, 8.389, 8.194], [4.643, 3.819, 8.194], [4.643, 11.958, 8.194], [3.046, 6.104, 8.876], [3.046, 14.244, 8.876], [0.161, 2.034, 9.342], [0.161, 10.174, 9.342], [2.835, 16.262, 9.261], [2.835, 8.123, 9.261], [2.835, 4.086, 9.261], [2.835, 12.225, 9.261], [5.63, 6.104, 9.324], [5.63, 14.243, 9.324], [2.79, 2.035, 9.632], [2.79, 10.174, 9.632], [1.257, 4.371, 10.546], [1.257, 12.51, 10.546], [1.257, 7.838, 10.546], [1.257, 15.977, 10.546], [4.12, 7.856, 10.942], [4.12, 16.029, 10.954], [4.12, 4.33, 10.945], [4.129, 12.483, 10.93], [5.701, 2.04, 11.849], [5.672, 10.17, 11.915], [2.731, 6.082, 12.156], [2.745, 14.23, 12.167], [5.745, 16.27, 12.179], [5.741, 8.104, 12.156], [5.729, 4.079, 12.187], [5.744, 12.25, 12.184], [2.991, 2.042, 12.19], [2.981, 10.221, 12.192], [0.121, 6.084, 12.487], [0.113, 14.274, 12.497], [1.626, 3.788, 13.444], [1.698, 12.038, 13.315], [1.635, 0.3, 13.454], [1.681, 8.341, 13.344], [4.511, 0.208, 13.861], [4.602, 8.17, 13.878], [4.456, 3.89, 13.846], [4.562, 12.16, 13.846], [2.876, 6.102, 14.692], [2.898, 14.258, 14.693], [5.837, 2.034, 14.946], [5.781, 10.158, 14.908], [2.824, -0.022, 15.1], [2.834, 8.167, 14.972], [2.758, 4.109, 15.121], [2.794, 12.195, 15.047], [5.658, 6.11, 14.975], [5.675, 14.246, 14.997], [2.854, 2.06, 15.397], [3.054, 10.18, 14.904], [0.855, 4.161, 16.04], [0.959, 12.161, 15.906], [1.114, 8.146, 16.099], [1.09, 16.154, 16.193], [4.581, 9.973, 17.806], [2.418, 8.673, 17.721], [5.889, 7.477, 17.762], [5.45, 13.727, 17.894], [3.307, 12.454, 17.82], [6.808, 11.275, 17.745], [4.149, 16.209, 17.789], [1.956, 14.892, 17.719], [5.01, 20.096, 17.584], [2.954, 18.547, 17.548], [6.363, 17.487, 17.785], [3.717, 22.489, 17.762], [7.325, 21.226, 17.779], [6.358, 9.388, 19.596], [4.14, 8.092, 19.597], [1.943, 6.781, 19.599], [7.272, 13.115, 19.62], [5.067, 11.794, 19.637], [2.8, 10.585, 19.599], [5.951, 15.583, 19.625], [3.68, 14.406, 19.616], [6.856, 19.314, 19.567], [4.607, 18.136, 19.572], [2.383, 16.883, 19.615], [5.474, 21.907, 19.604], [3.329, 20.52, 19.534], [4.603, 9.963, 21.484], [2.379, 8.71, 21.484], [5.937, 7.458, 21.484], [5.492, 13.719, 21.484], [3.268, 12.467, 21.484], [6.826, 11.215, 21.484], [4.158, 16.224, 21.484], [1.934, 14.971, 21.484], [5.047, 19.98, 21.484], [2.824, 18.728, 21.484], [6.381, 17.476, 21.484], [3.713, 22.485, 21.484], [7.271, 21.232, 21.484], [6.381, 9.336, 23.378], [4.158, 8.084, 23.378], [1.934, 6.832, 23.378], [7.271, 13.093, 23.378], [5.047, 11.841, 23.378], [2.824, 10.589, 23.378], [5.937, 15.598, 23.378], [3.713, 14.345, 23.378], [6.826, 19.354, 23.378], [4.602, 18.102, 23.378], [2.379, 16.85, 23.378], [5.492, 21.858, 23.378], [3.268, 20.606, 23.378]]}, "notes_on_the_results": {"warnings": ["The ceramic's top, from which the height is taken, is at its highest O, and 0.22 Å above the bare face's. Of the atoms in its outer 1 Å, 2 of 8 O have risen by 0.13 to 0.22 Å, 2 of 4 Hf have risen by 0.11 to 0.13 Å, 3 of 8 O have sunk by 0.30 to 0.53 Å and 4 of 4 Sr have sunk by 0.12 to 0.39 Å. The rest have kept their heights within 0.1 Å."]}, "run_times": ["search of a film's placings with PET-MAD (132 atoms): 110 s on 16 vCPUs (Intel Xeon).", "r²SCAN+rVV10 relaxation of a slab, 5 runs (52 to 132 atoms): 114 to 1,149 s each on 16 vCPUs (AMD EPYC).", "r²SCAN+rVV10 levels of a slab (132 atoms): 190 s on 16 vCPUs (Intel Xeon)."]}